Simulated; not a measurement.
{"formula": "OsSbSe", "space_group": "P2_1/c", "property": "point defect", "of": {"defect": "I on Se's site"}, "method": {"name": "HSE06 supercell at one k-point, with the atoms held where r²SCAN left them after a search in PBEsol, and corrected for its size", "program": "VASP 6.6.1, with our DFT code for the band gap and the permittivities, and pydefect 0.10.1 for the correction"}, "notes": ["Charges from +1 to −1 were calculated, in a supercell of 48 atoms whose images lie 9.5 Å apart. There, at one mean-value k-point, away from Γ, VASP relaxed eleven defect structures with PBEsol, and then, with r²SCAN, the best at each charge that the defect held. A relaxation stops, often at its first step in the second functional, once it is predicted to gain under 4 meV more in the first or 8 meV in the second, and that gain is counted. One that runs out of steps may have up to 50 meV left. The size correction (after Kumagai and Oba) uses a static permittivity of 24 to 26 by axis.", "Only the nearest neighbours are listed, so longer bonds may be left out.", "The remaining notes are on the crystal's structure and ground state.", "The gap in r²SCAN is typically 20 to 30% too narrow, by our tests.", "With spin–orbit coupling a gap in r²SCAN is usually too narrow, so it needn't be nearer the real one than the gap without."], "caution": "Some of these results are doubtful; see the notes after them.", "structure": {"cell": {"a": 6.414, "b": 6.338, "c": 6.454, "beta": 112.8}, "sites": [["Os", "4e", 0.2131, 0.0053, 0.2001], ["Sb", "4e", 0.3553, 0.635, 0.121], ["Se", "4e", 0.1502, 0.1331, 0.8175]], "relaxed_in": "r²SCAN", "starting_structure": "a calculated one from the Materials Project"}, "values": {"host_band_gap_eV": 1.79, "stable_charges": [1, 0, -1], "transition_levels": [{"charges": "+1/0", "above_valence_band_eV": 1.18, "below_conduction_band_eV": 0.61}, {"charges": "0/-1", "above_valence_band_eV": 1.22, "below_conduction_band_eV": 0.57}]}, "ground_state": {"method": "r²SCAN", "program": "our DFT code", "energy_above_hull_meV_per_atom": 0, "magnetic_order": "none"}, "notes_on_the_results": {"notes": ["VASP then ran HSE06 on three of the defect's structures and on the perfect cell, with the atoms held. Those are the states that were stable in r²SCAN or might become so, and the hybrid hasn't tested any other charge. The valence-band top is the perfect cell's highest level, moved by r²SCAN's step from its k-point to the true top, and the gap of 1.8 eV is HSE06's by our DFT code. These values leave out spin–orbit coupling, which narrows the ground state's gap by 0.12 eV.", "As the Fermi level rises through the gap, the defect's charge goes from +1 to 0, then −1. (+1/0) lies 1.18 eV above the valence-band top and 0.61 eV below the conduction-band bottom. (0/−1) lies 1.22 eV above the valence-band top and 0.57 eV below the conduction-band bottom.", "Counting from the valence-band top, the study from r²SCAN's energies, in the same gap, has (+1/0) at 1.25 eV; (0/−1) at 1.31 eV.", "At a charge of +1, it has 3 Os at 2.55 to 2.58 Å and 1 Sb at 2.90 Å, where Se had 3 Os at 2.45 to 2.50 Å and 1 Sb at 2.74 Å. At a charge of 0, with one unpaired electron and 63% of the atoms' spin on two Os, it has 3 Os at 2.59 to 2.63 Å and 1 Sb at 2.88 Å, where Se had 3 Os at 2.45 to 2.50 Å and 1 Sb at 2.74 Å. At a charge of −1, it has 3 Os at 2.62 to 2.65 Å and 1 Sb at 2.89 Å, where Se had 3 Os at 2.45 to 2.50 Å and 1 Sb at 2.74 Å.", "The charge 0 is stable by only 0.02 eV, which is within this method's error, so it may not be stable at all."], "on_the_method": {"known_error": "Twenty donors' levels were 0.13 eV from measured ones on average, but the eight deeper than 0.1 eV were 0.3 off and the worst 1.2."}}, "run_times": {"this_property": ["Our DFT code, r²SCAN single point (12 atoms, 40 k-points): 10 s on 4 vCPUs (Intel Xeon).", "Our DFT code, HSE06 single point with band energies (12 atoms, 72 k-points, bands at 7 k-points): 4.8 min on 16 vCPUs (Intel Xeon).", "Our DFT code, r²SCAN single point with band energies (12 atoms, 80 k-points, bands at 4 k-points): 17 s on 4 vCPUs (Intel Xeon).", "Our DFT code, r²SCAN DFPT Γ-point phonons, permittivity and Born charges with their ground state (12 atoms, 96 k-points, further k-points of its own for the field's response): 1.8 min on 16 vCPUs (Intel Xeon).", "pydefect, finite-size charge corrections, 12 runs: 2 to 3 s each on 4 vCPUs (AMD EPYC), summing to 27 s.", "Its runs, timed or not, include those on the perfect crystal, and the semilocal search for the defect's structures."]}}